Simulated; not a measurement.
{"formula": "CsDyZnTe3", "space_group": "Cmcm", "property": "the gap's shift by zero-point motion and by warming, and its slope", "method": {"name": "the gap with temperature, starting from the crystal as relaxed in r²SCAN+rVV10", "program": "VASP 6.6.1; our DFT code; the learned potential PET-OMat", "settings": {"functional": "r2SCAN"}, "run_in": "r²SCAN", "in_general": "Second-order perturbation theory (Allen, Heine and Cardona, non-adiabatic) shifts the ground state's band edges by PBEsol's or r²SCAN's harmonic phonons, corrected for long polar waves. Thermal expansion comes from a learned potential, which relaxes the crystal itself, and its effect from the ground state's method. Anharmonicity, spin–orbit coupling and excitons are omitted. PBE's zero-point shifts mostly lie within 25% of measured ones (Miglio and others, 2020), and slopes are usually too gentle. A run that names no functional takes r²SCAN where the tool allows that for the crystal, and otherwise PBEsol. In our tests on 15 crystals, r²SCAN's zero-point shifts were 40% over measured ones at the median. PBEsol's shifts are ABINIT's or Quantum ESPRESSO 7.5's, with our own pseudopotentials. r²SCAN's are VASP's, from displaced supercells. Our scripts join the sums and work out α, the expansion, supercells' force constants and, outside ABINIT, the longest waves.", "caveats": ["Its expansion is a learned potential's. Such potentials' expansions are typically 10 to 20% off measurement, and they often err on which axis expands more.", "Our PAW files hold the 4f electrons of Dy in the core, as those of a trivalent ion, so its 4f moments and levels are left out unless a method treats that shell by name."]}, "structure": {"cell": {"a": 4.376, "b": 16.74, "c": 11.604}, "sites": [["Cs", "4c", 0, 0.2556, 0.25], ["Dy", "4a", 0, 0, 0], ["Zn", "4c", 0, 0.5402, 0.25], ["Te", "4c", 0, 0.9419, 0.25], ["Te", "8f", 0, 0.377, 0.557]], "relaxed_in": "r²SCAN+rVV10", "starting_structure": "a measured one from the Crystallography Open Database"}, "values": {"zero-point_shift_of_the_gap_with_r²SCAN's_phonons_in_meV": null, "shift_of_the_gap_at_300_K_from_the_static_crystal's_with_r²SCAN's_phonons_in_meV": null, "change_of_the_gap_with_temperature_near_300_K_with_r²SCAN's_phonons_in_meV/K": null, "change_of_the_gap_with_temperature_near_300_K_at_a_fixed_lattice_with_r²SCAN's_phonons_in_meV/K": -0.336, "zero-point_shift_of_the_gap_at_a_fixed_lattice_with_r²SCAN's_phonons_in_meV": -72, "shift_of_the_gap_at_300_K_at_a_fixed_lattice_with_r²SCAN's_phonons_in_meV": -150, "band_gap_at_300_K_with_r²SCAN's_phonons_in_eV": null, "Fröhlich_coupling_α_of_the_more_strongly_coupled_carrier_with_r²SCAN's_phonons": 1.8}, "notes_on_the_results": {"notes": ["The gap with temperature, by the non-adiabatic theory of Allen, Heine and Cardona in VASP, with r²SCAN's electrons and harmonic phonons in the ground state's own cell. Between the ground state's band edges this calculation has a gap of 1.74 eV.", "At a fixed lattice, zero-point motion moves the valence edge (at Γ) by +34 meV and the conduction edge (at the zone-boundary point k = (0, 1, 0)) by −38, and so the gap by −72. At 300 K these are +73, −77 and −150 meV.", "For comparison, the long-range field of polar phonons alone would bind a hole by 26 meV (α = 1.6, with ⟨√m⟩² = 0.54 electron masses), and an electron by 29 meV (α = 1.8, with ⟨√m⟩² = 0.66 electron masses). That is Fröhlich's αħω, with ε∞ = 6.1, ε₀ = 11.4 and a mean polar phonon of 17 meV. The Born charges and ε∞ are by perturbation theory in our DFT code, with r²SCAN.", "The phonons' mean energy is 12 meV. The atoms' root mean square displacements along one axis at 0 and 300 K are, in pm: Zn 5.1 and 13.3; Te 4.1 and 11.7; Cs 5.1 and 15.8; Dy 3.9 and 11.6.", "The thermal expansion is by the quasi-harmonic approximation to first order, in the learned potential PET-OMat, on a structure that the potential relaxed and DFT didn't. Put on the ground state's own cell, it changes the volume by +0.36% at 0 K and +2.27% at 300 K, by which temperature it has changed a by +0.95%, b by +0.64% and c by +0.66%. In r²SCAN+rVV10 that moves the gap by +12 and +65 meV, with a slope of +0.184 meV/K near 300 K. Such potentials' expansions are typically 10 to 20% off measurement, and they often err on which axis expands more. No other learned potential that this tool uses knows all its elements, to check that by.", "At a fixed lattice, the gap changes by −0.336 meV/K near 300 K. With the expansion's +12 and +65 meV, its shifts at 0 and 300 K would be −59 and −85 meV, with a slope of −0.153 meV/K, but those totals count as no value.", "The phonons were calculated in one supercell, of 72 atoms and with one wave vector for its electrons, and interpolated to a mesh of 16×16×8, with a correction for longer polar waves. Halving that mesh moves the shifts at 0 and 300 K by 21 and 25 meV, and the slope by 0.02 meV/K, so they are rough. Another valley lies close to the conduction edge, and may shift differently. The sum's broadening, of 20 meV, makes the polar phonons' part of the slope a tenth or two too steep. Spin–orbit coupling is left out, which with Te can change an edge and its shift."]}, "run_times": {"this_calculation": ["Our DFT code, r²SCAN single point (12 atoms, 48 k-points): 22 s on 4 vCPUs (Intel Xeon).", "Our DFT code, r²SCAN DFPT permittivity and Born charges with their ground state (12 atoms, 48 k-points, 768-point k-mesh for the field's response in a reduced basis): 4.0 min on 16 vCPUs (AMD EPYC).", "The learned potential PET-OMat, relaxation, and quasi-harmonic phonons in supercells (12-atom unit cell): 79 s on 4 vCPUs (AMD EPYC).", "Our DFT code, r²SCAN+rVV10 single point, 3 runs (12 atoms, 120 k-points): 40 s each on 4 vCPUs (Intel Xeon), summing to 2.0 min.", "Our DFT code, r²SCAN+rVV10 single point (12 atoms, 120 k-points): 9 s on 16 vCPUs (Intel Xeon).", "Our DFT code, r²SCAN+rVV10 single point with band energies, 3 runs (12 atoms, 24 k-points, bands at 54 k-points): 9 to 33 s each on 16 vCPUs (Intel Xeon), summing to 54 s.", "Our DFT code, r²SCAN+rVV10 single point with band energies, 3 runs (12 atoms, 24 k-points): from 8 s (bands at 4 k-points) to 26 s (bands at 21 k-points) on 4 vCPUs, summing to 42 s."]}}